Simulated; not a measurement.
{"formula": "Cu2MnGaSe4", "space_group": "I-42m", "property": "lattice thermal conductivity", "of": {"temperature_K": 600}, "method": {"name": "the phonons' Boltzmann equation with three-phonon, four-phonon and isotope scattering but none by electrons or spins, and wave-like tunnelling between branches, on forces from r²SCAN", "program": "The DFT code, phono3py 4.13 and FourPhonon 1.3, with our own scripts for the force constants", "known_error": "In our tests near 300 K, some in PBEsol, crystals that were too anharmonic for this method or had imaginary modes came out at 0.3 to 4 times the measured value."}, "notes": ["The crystal is taken as perfectly ordered, and any mixing of its elements on one kind of site, as in a solid solution, would usually lower the conductivity, and greatly if their masses differ widely.", "The supercells' electrons are smeared by 0.2 eV, which weakens any anomaly that comes from the Fermi surface.", "Wavevectors q are in the reciprocal axes of the conventional cell.", "The remaining notes are on the crystal's structure and ground state.", "Without a U, r²SCAN can turn an insulating sulfide or selenide with moments into a metal, as r²SCAN did GaV₄S₈ in our tests, though most such metals had no gap in HSE06 either.", "r²SCAN can give a metal moments that are too large, or that the real one lacks, and can choose the wrong order."], "caution": "Some of these results are doubtful; see the notes after them.", "structure": {"cell": {"a": 5.628, "c": 11.152}, "sites": [["Cu", "4d", 0, 0.5, 0.25], ["Mn", "2a", 0, 0, 0], ["Ga", "2b", 0, 0, 0.5], ["Se", "8i", 0.2445, 0.2445, 0.3703]], "relaxed_in": "r²SCAN", "starting_structure": "a calculated one from the Alexandria database"}, "values": {"conductivity_W_per_m_K": null}, "ground_state": {"method": "r²SCAN", "program": "dft", "energy_above_hull_meV_per_atom": 12, "magnetic_order": "ferromagnetic"}, "notes_on_the_results": {"notes": ["The conductivity isn't settled, since in displacements as large as thermal motion's at 600 K the cubic forces are 33.3% of the harmonic ones, and we trust force constants of the lattice at rest only up to 30%. Its phonons' widths are on average 4.2% of their frequencies. The fitted force constants give no imaginary phonon.", "The solution itself came to 3.30 W/(m K), as a mean over directions. That and the figures below may be far off, and count as no values. In our tests, crystals that were too anharmonic mostly came out at 0.4 to 0.9 times their measured conductivities, but CuI at 4 times. The force constants were fitted to the forces in 140 randomly displaced supercells, without the long-range forces of Born charges, which need a gap.", "By direction, the solution came to 3.34 W/(m K) in the plane of a and b, and 3.23 along c.", "The forces are those of the ferromagnetic state that was calculated, at 0 K. Heat that the spins carry is left out, and so is their scattering of phonons. That scattering would lower the lattice's part, above all where the spins are disordered. In r²SCAN the crystal has no gap, or one of under 0.1 eV. Heat that electrons carry, which is most of a good metal's, is left out, and so is their scattering of phonons. In our test, InAs, InSb and black phosphorus, whose calculated gaps are under 0.1 eV, came within 13% of their measured conductivities. Cu, TiC and θ-TaN came within 15% of the lattice's part in published calculations that have that scattering, but W was 4 times as high. Al was about 2 to 3.5 times as high as published even without it. TiN, HfN, TaC and NbC, which were checked for their high values, were 4 to 9 times as high as published lattice parts.", "The heat capacity is 1.85 MJ/(m³ K). In displacements as large as classical thermal motion's, the cubic forces are 33% of the harmonic ones. The strongest bonds set that figure, which says little of a loosely held atom. Over all the modes, most of which carry little heat, the phonons' widths are on average 4.2% of their frequencies, and would be 2.0% without four-phonon scattering. Four-phonon collisions make 27% of the scattering of those that carry the heat.", "Half of the heat is carried by phonons below 33 cm⁻¹, and nine tenths below 83, in a spectrum that reaches 243 and whose widest gap runs from 206 to 224. Half is carried by free paths of over 63 nm, in modes that hold 0.63% of the heat capacity. Half is carried by phonons that are faster than 2.1 km/s, and half by those that live longer than 24 ps. These medians follow whichever modes still carry the heat, so more scattering can raise them.", "By frequency, in steps of 20 cm⁻¹ from zero, the shares of the heat are 19, 42, 20, 8, 4 and 3%, with 4% above 120. By branch, counted from the lowest at each wavevector, the first 6 carry 30, 27, 25, 1, 2 and 3%, and the other 18 together 12%.", "These are the 8 modes with the largest shares of the heat on this mesh of 1,210 wavevectors, each with its number of equivalent wavevectors, its frequency, speed and lifetime, and their joint share: branch 3 at q = (1/11, 0, 0), ×4, 21 cm⁻¹, 3.9 km/s, 97 ps, 6.4%; branch 3 at q = (1/11, 0, 1/5), ×8, 34 cm⁻¹, 4.1 km/s, 29 ps, 3.9%; branch 3 at q = (0, 0, 1/5), ×2, 23 cm⁻¹, 3.9 km/s, 85 ps, 3.2%; branch 2 at q = (1/11, 0, 0), ×4, 12 cm⁻¹, 2.2 km/s, 140 ps, 3.2%; branch 2 at q = (1/11, 0, 1/5), ×8, 18 cm⁻¹, 2.2 km/s, 72 ps, 2.9%; branch 3 at q = (1/11, 1/11, 0), ×4, 32 cm⁻¹, 4.1 km/s, 39 ps, 2.5%; branch 1 at q = (1/11, 0, 0), ×4, 12 cm⁻¹, 2.3 km/s, 110 ps, 2.5%; branch 1 at q = (1/11, 0, 1/5), ×8, 12 cm⁻¹, 1.6 km/s, 110 ps, 2.2%. The modes nearest Γ also stand for the longer waves that the mesh misses, so their shares, and those of the lowest frequencies, depend on the mesh. The four-phonon rates are sampled at random, so the lifetime and share of a mode that is scattered mostly that way can be far off.", "It would be 39% higher without four-phonon scattering, the same with one isotope of each element, and 1% lower by relaxation times, which treat every collision as resisting the flow. Tunnelling between modes gives 5% of it, or 0.18 W/(m K), which is left out of the shares of the heat above. Our own correction for the longest sound waves, which phono3py's mesh samples poorly, gives 14% of the conductivity. In grains of 100 nm, whose walls scatter every phonon, it is 2.04 W/(m K), or 62% as much. That includes 0.17 W/(m K) of tunnelling, which was calculated again with the walls' scattering added to the modes' widths. Of the heat in those grains, tunnelling aside, half is carried below 43 cm⁻¹ and nine tenths below 103, and the lowest three branches carry 71%. With tunnelling, the conductivity within such a grain is 2.07 W/(m K) along a, 2.07 along b and 1.96 along c. Tunnelling isn't calculated again for the mean values without four-phonon scattering and with one isotope of each element, but is held at 0.18 W/(m K).", "By the fitted force constants, the lowest optical mode at Γ is 67 cm⁻¹, moving the atoms mostly perpendicular to c, with 45% of its kinetic energy on Se, 30% on Cu and 20% on Mn; and the lowest mode of the waves that double the cell, at q = (1/2, 0, 1/2), is 47 cm⁻¹, with 50% of its kinetic energy on Se, 30% on Cu and 18% on Ga. A mode can be low because its atoms are heavy, so these shares needn't show which atom is held most loosely.", "At 600 K its phonons are strongly damped. Heat then also shifts their frequencies, which is left out, and can change the value by a third or more.", "A separate calculation of its harmonic spectrum, by frozen waves, found no imaginary mode at its own wavevectors.", "The remaining notes are on the crystal's structure and ground state.", "The Mn ions lie on a symmetry axis and, by a rough count from the net moment, may have their d level partly filled. Uniform strains that split it led to no clearly lower state, but no run started from a Jahn–Teller distortion that alternates from ion to ion. So r²SCAN could have missed a gap that needs such a distortion, or an order of the orbitals or charges."]}, "run_times": {"this_property": ["Drawing of randomly displaced supercells: 1 s on 4 vCPUs (AMD EPYC).", "r²SCAN single point, 144 runs (spin-polarised): from 20 s (24 atoms, 32 k-points) to 3.2 min (32 atoms, 50 k-points) on 16 vCPUs, summing to 2.8 h.", "phono3py and FourPhonon, phonon Boltzmann transport with three-phonon scattering and randomly sampled four-phonon processes, after a fit of force constants to given forces (8 atoms, 1,210 three-phonon q-points): 2.5 min on 16 vCPUs (AMD EPYC).", "Together these used 45 vCPU-hours."]}}